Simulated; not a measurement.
{"formula": "AgBF4", "space_group": "Pnma", "property": "Seebeck coefficient against doping and temperature", "of": {"carriers": "holes"}, "method": {"name": "Boltzmann equation at a constant relaxation time, on r²SCAN's bands with spin–orbit coupling", "program": "The DFT code and BoltzTraP2 26.3.1", "known_error": "In our only tests with gaps over 1 eV in r²SCAN, on three oxides and TiCoSb, whose gaps reach 2.2 eV, it fell short of all 14 measured coefficients, typically by a third. Our checks add no k-points between the lines that a note describes, so a value can occasionally be off by several times what they show, above all where many bands cross near an edge, as in a supercell."}, "notes": ["Each mass is that of one parabolic band with as many holes and the same conductivity or Seebeck coefficient.", "The values without an axis are for grains of all orientations side by side.", "While one sign of carrier conducts, the coefficient depends on how the relaxation time changes with energy, and not on its length. The second set of values has scattering in proportion to the density of states, which in doped crystals missed measurements by more, nearly always falling short, and sometimes had the wrong sign.", "Doping only moves the Fermi level in the static crystal's bands, which is crude at 10²¹ per cm³. Phonon drag and polarons are left out, and whether the crystal can be so doped or so heated isn't calculated.", "The remaining notes are on the crystal's structure and ground state.", "r²SCAN puts Cu's and Ag's filled d levels too high, so such a compound's gap is typically 1 to 2 eV too narrow, and can close."], "caution": "Some of these results are doubtful; see the notes after them.", "values": {"net_doping_per_cm3": [1e+18, 1e+19, 1e+20, 1e+21], "seebeck_coefficient_microvolt_per_K": {"300 K": [835, 636, 438, 240], "600 K": [885, 686, 488, 289], "900 K": [912, 714, 515, 316]}, "seebeck_coefficient_with_scattering_by_density_of_states_microvolt_per_K": {"300 K": [796, 598, 400, 204], "600 K": [864, 666, 467, 269], "900 K": [899, 701, 502, 304]}, "seebeck_coefficient_by_axis_microvolt_per_K": {"a": {"300 K": [835, 636, 438, 238], "600 K": [870, 672, 473, 273], "900 K": [895, 696, 498, 298]}, "b": {"300 K": [804, 606, 408, 211], "600 K": [890, 692, 494, 297], "900 K": [931, 732, 534, 336]}, "c": {"300 K": [null, null, null, null], "600 K": [954, 756, 557, 358], "900 K": [960, 762, 563, 364]}}, "conductivity_over_relaxation_time_1e18_per_ohm_m_s": {"300 K": [0.0013, 0.013, 0.12, 1.2], "600 K": [0.00067, 0.0067, 0.067, 0.64], "900 K": [0.00043, 0.0043, 0.043, 0.42]}, "conductivity_over_relaxation_time_by_axis_1e18_per_ohm_m_s": {"a": {"300 K": [0.0028, 0.028, 0.28, 2.7], "600 K": [0.0014, 0.014, 0.14, 1.4], "900 K": [0.00085, 0.0085, 0.085, 0.82]}, "b": {"300 K": [0.00064, 0.0064, 0.063, 0.57], "600 K": [0.00031, 0.0031, 0.031, 0.29], "900 K": [0.00021, 0.0021, 0.021, 0.21]}, "c": {"300 K": [null, null, null, null], "600 K": [0.00027, 0.0027, 0.027, 0.27], "900 K": [0.00023, 0.0023, 0.023, 0.23]}}, "fermi_level_below_the_valence_band_top_eV": {"300 K": [-0.2, -0.14, -0.08, -0.02], "600 K": [-0.46, -0.34, -0.22, -0.1], "900 K": [-0.73, -0.55, -0.37, -0.19]}, "conductivity_mass_in_electron_masses": {"300 K": [23, 23, 23, 24], "600 K": [42, 42, 42, 44], "900 K": [65, 65, 65, 67]}, "seebeck_mass_in_electron_masses": {"300 K": [14, 14, 14, 13], "600 K": [10, 10, 10, 10], "900 K": [8.5, 8.5, 8.5, 8.3]}, "highest_power_factor_over_relaxation_time_1e10_W_per_m_K2_s": {"300 K": 6.8, "600 K": 5.3, "900 K": 4.2}, "doping_at_that_power_factor_per_cm3": {"300 K": 1e+21, "600 K": 1e+21, "900 K": 1e+21}, "seebeck_coefficient_at_that_power_factor_microvolt_per_K": {"300 K": 240, "600 K": 289, "900 K": 316}, "gap_of_these_bands_eV": 3.58}, "structure": {"cell": {"a": 8.016, "b": 5.25, "c": 6.709}, "sites": [["Ag", "4c", 0.1791, 0.25, 0.1675], ["B", "4c", 0.0665, 0.25, 0.6847], ["F", "4c", 0.2008, 0.25, 0.5523], ["F", "4c", 0.4153, 0.25, 0.9164], ["F", "8d", 0.0768, 0.0321, 0.8076]], "relaxed_in": "r²SCAN", "starting_structure": "a measured one from the Crystallography Open Database"}, "ground_state": {"method": "r²SCAN", "program": "dft", "energy_above_hull_meV_per_atom": 0, "magnetic_order": "none"}, "notes_on_the_results": {"notes": ["The holes are so heavy that they may hop rather than move in bands, which the calculation assumes.", "The bands have a gap of 3.58 eV, against a gap of 3.70 eV without spin–orbit coupling.", "Within 0.3 eV of their top, the valence bands have maxima at Γ (one valley), at the zone-boundary point k = (0, 0, 0.5) (one valley, 0.01 eV lower), at Γ (one valley, 0.07 eV lower), at the zone-boundary point k = (0.5, 0, 0) (one valley, 0.10 eV lower) and further off at other points. Here k is in the reciprocal axes of the conventional cell. Valleys with a barrier of under 15 meV between them count as one. Where two bands cross, the interpolation can make the crossing look like a valley.", "The sums count the calculated bands' states within 1.2 eV of the band edges, with BoltzTraP2's limit on the Fermi function's argument (fd._FD_XMAX) set to 60. For the second set, our script finds the mean squared velocity at each energy in bins of 0.005 meV, on up to eight randomly shifted k-meshes.", "BoltzTraP2 interpolated the bands from 275 k-points that symmetry leaves distinct, and misses further points near the edges by about 1 meV. The crystal's lattice planes lie up to 8.0 Å apart, so each k-point near a band edge was put on a line of 12 across the zone, at right angles to those planes. As a check, the sums were repeated with lines of half as many, and with a Fourier series that is smoother from one line to the next, each time with other random shifts. That changes the given tables of Seebeck coefficients and conductivities by 4% or less, with a coefficient's size taken as at least 86 μV/K and at most 500. Any that it changes by over 5%, or doesn't give, is null, as is an axis's coefficient wherever its conductivity is. So is any mass or power factor that rests on one, or itself changes by over 10%, or whose best doping isn't settled.", "The highest power factor is sought among the dopings of 10¹⁷ to 10²¹ per cm³ that give the coefficient the carriers' own sign, and leave the Fermi level within 0.5 eV of the gap. At 300, 600 and 900 K it is still rising at one of those limits."]}, "run_times": {"this_property": ["r²SCAN+SOC single point with band energies, 4 runs (24 atoms, 36 k-points): from 23 s (bands at 36 k-points) to 2.2 min (bands at 199 k-points) on 16 vCPUs, summing to 3.5 min.", "BoltzTraP2, band interpolation and Boltzmann transport, 3 runs (24 atoms, 22 bands): from 18 s (182 irreducible k-points) to 25 s (275 irreducible k-points) on 4 vCPUs (AMD EPYC), summing to 64 s.", "BoltzTraP2, band interpolation and search for valleys (24 atoms, 22 bands, 82 irreducible k-points): 4 s on 4 vCPUs (AMD EPYC).", "Together these used 60 vCPU-minutes."]}}